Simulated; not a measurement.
{"formula": "Ti4Nb3Pd", "space_group": "Pmmm", "property": "altermagnetism and spin splitting", "method": {"name": "r²SCAN", "program": "dft", "known_error": "Its classing of a given order agreed with a second analysis for all 137 antiferromagnets in our tests, so it is as sure as the calculated order and structure."}, "caution": "The crystal's structure or ground state is in some doubt; see the notes after the results.", "values": {"is_altermagnet": false, "largest_spin_moment_within_a_sphere_μB": 0.73}, "structure": {"cell": {"a": 3.25, "b": 4.544, "c": 9.152}, "sites": [["Ti", "1a", 0, 0, 0], ["Ti", "1c", 0, 0, 0.5], ["Ti", "2r", 0, 0.5, 0.2597], ["Nb", "1f", 0.5, 0.5, 0], ["Nb", "2s", 0.5, 0, 0.2509], ["Pd", "1h", 0.5, 0.5, 0.5]], "relaxed_in": "r²SCAN", "starting_structure": "a calculated one from the Alexandria database"}, "ground_state": {"method": "r²SCAN", "program": "dft", "energy_above_hull_meV_per_atom": 66, "magnetic_order": "antiferromagnetic"}, "notes_on_the_results": {"notes": ["In the calculated order, spins are opposed in all of the Ti1–Ti1 pairs at 3.25 Å and in all of the Ti3–Ti3 pairs at 3.25 Å. An element's sites are numbered as they come in the structure. The real crystal's pattern can be another.", "It isn't an altermagnet, since a translation takes one spin's atoms to the other's, which makes the two spins' bands the same at every k-point. None of the orders that were searched is one.", "The remaining notes are on the crystal's structure and ground state.", "DFT often gives a metal weak moments that the real one lacks, so this one's may not be real."]}}